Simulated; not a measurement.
{"formula": "BaZrIr", "space_group": "P4/nmm", "property": "orbital make-up of the electronic states", "method": {"name": "r²SCAN, with Löwdin's projections of the states", "program": "our DFT code", "known_error": "In our tests on 61 crystals, our DFT code and VASP agreed within 0.05 eV on a centre and 1 point on a share nine times in ten, but another choice of orbitals often changes a share by 10 to 60% of itself, and typically moves a centre by 0.1 eV, or by 0.3 for an early metal's d and 0.7 for a metal's p."}, "notes": ["Our DFT code projects the states on free atoms' orbitals, made orthogonal by Löwdin's method, and our own script averages over energy, so counts and shares are approximate.", "A shell's centre is the mean energy of the middle 80% of its filled states, over all its element's atoms, and its marks are the means around their 10% and 90% points. Its count includes its share of the bonds, so a formally empty shell has one too.", "Energies are from the Fermi level, and states are counted down to −12 eV, or −17 for Ba 5p and Zr 4d. A shell may have gaps between its marks, so its centre is a mean and needn't be a level. Weight in a distant band can pull a mark far out, and the centre too.", "Densities of states are of both spins, and are converged to about 5%, except beside narrow peaks and in dips. Those at the Fermi level are averaged over about 0.1 eV, so beside a steep edge they take in its tail.", "The rest of the states lies in shells that aren't named, such as most elements' outer s, or in no orbital, as between the atoms. Most metals' empty p shells aren't projected on, so their neighbours' counts and shares take in part of that weight.", "The empty d shell of Ba is projected on for the shares, and not for the counts.", "The d shell of Ba is wide enough to take in part of the neighbours' states, so its weight at the Fermi level can be too high.", "These states are calculated without spin–orbit coupling, which would split Ba 5p and Ir 5d."], "values": {"filled_shells": {"Ba 5p": {"electrons_per_atom": 6.0, "centre_eV": -14.12, "lower_mark_eV": -14.4, "upper_mark_eV": -13.9}, "Zr 4d": {"electrons_per_atom": 3.1, "centre_eV": -2.41, "lower_mark_eV": -3.9, "upper_mark_eV": -0.3}, "Ir 5d": {"electrons_per_atom": 8.2, "centre_eV": -2.78, "lower_mark_eV": -3.5, "upper_mark_eV": -2.0}}, "states_at_the_fermi_level_per_eV_per_atom": 0.97, "mean_states_per_eV_per_atom_in_ranges_from_the_fermi_level": {"−1.5 to 0 eV": 0.66, "−0.3 to 0 eV": 0.78, "0 to 0.3 eV": 1.04, "0 to 1.5 eV": 0.89}, "shares_at_the_fermi_level_percent": {"Zr 4d": 38, "Ba 5d": 34, "Ir 5d": 11, "the rest": 17}, "states_at_the_fermi_level_per_eV_per_atom_of_its_element": {"Ba 5d": 0.98, "Zr 4d": 1.11, "Ir 5d": 0.33}}, "structure": {"origin_choice": 2, "cell": {"a": 4.685, "c": 7.761}, "sites": [["Ba", "2c", 0.25, 0.25, 0.3593], ["Zr", "2a", 0.75, 0.25, 0], ["Ir", "2c", 0.25, 0.25, 0.8307]], "relaxed_in": "r²SCAN", "starting_structure": "a calculated one from the Alexandria database"}, "ground_state": {"method": "r²SCAN", "program": "our DFT code", "energy_above_hull_meV_per_atom": 89, "magnetic_order": "none"}, "notes_on_the_results": {"notes": ["Within 1.5 eV of the Fermi level the density of states, per eV and atom and averaged over about 0.1 eV, is highest (1.16) at +0.30 eV. Within 1.5 eV of the Fermi level it is lowest (0.13) at the lower end of that range."]}, "run_times": {"this_property": ["Our DFT code, r²SCAN single point with density of states, 2 runs (6 atoms, 320 k-points, 1,764-point k-mesh for the density of states): 50 s each on 4 vCPUs (Intel Xeon).", "Of these, the runs added for the analysis of the shells (methods run: r²SCAN) used 3.3 vCPU-minutes.", "Of these, the runs added for the analysis of the Fermi level (methods run: r²SCAN) used 3.3 vCPU-minutes.", "A calculation may also rest on runs that weren't added for it."]}}